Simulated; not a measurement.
{"formula": "MnInCrO4", "space_group": "Imma", "property": "phonon spectrum", "method": {"name": "harmonic phonons by finite displacements in r²SCAN+U", "program": "The DFT code for the forces and phonopy 4.13 for the interpolation, with our own scripts for the force constants and sums", "known_error": "In our tests of r²SCAN on magnetic insulators, mostly with a U, the highest optical frequency at Γ, without any longitudinal shift, was typically 1% from the measured one and at worst 35% (17 crystals), and the entropy, which lacks the spins' part, up to 22% too low (4)."}, "notes": ["The force constants are from frozen waves at 6 distinct wavevectors, on a superlattice that is at least 12 Å across.", "Its magnetic state has less symmetry than its space group, as has any distortion that comes with it, which can split modes, and where it makes two kinds of one named point, the softer is listed.", "The LO–TO splitting is from Born charges and ε∞ found by perturbation theory with PBEsol+U, on the crystal as relaxed in PBEsol+U, with a U of 2.8 eV on Cr and 3.9 eV on Mn, so the longitudinal modes and the highest frequency are less sure than the rest.", "The optical frequencies at Γ are without the shift of the longitudinal modes.", "The sums over the modes are given whether or not the crystal survives to each temperature, and leave out anharmonicity, thermal expansion and the spins' part.", "An instability between the calculated wavevectors could be missed, as could a weak one to a uniform strain.", "The Debye temperature is that of a Debye spectrum with the same mean frequency, and can lie far from the usual one, which rests on the sound waves.", "The dispersion's lines are in the reciprocal axes of the conventional cell, and run from Γ up to the wave that doubles the primitive cell. A point with * is interpolated, which is least sure for the lowest branches, and can make a real mode imaginary. At ζ = 0 the longitudinal modes have their shift for that direction. The moments make some equivalent directions unlike. Each line is only one of those, and its indices don't say which.", "Wavevectors q are in the reciprocal axes of the conventional cell.", "The remaining notes are on the crystal's structure and ground state.", "In our tests on oxides, the gap in r²SCAN with a U missed measured ones by 0.5 eV on average, and was about as often too wide as too narrow.", "r²SCAN+U can choose the wrong magnetic order, or give one to a crystal that really has none."], "values": {"has_imaginary_modes": false, "highest_frequency_cm-1": 645, "optical_frequencies_at_gamma_cm-1": [108, 110, 146, 153, 169, 172, 187, 189, 190, 203, 265, 286, 312, 324, 348, 355, 379, 380, 386, 387, 396, 398, 411, 419, 428, 446, 447, 460, 462, 471, 490, 507, 515, 528, 546, 547, 553, 604, 632], "highest_longitudinal_frequency_at_gamma_cm-1": 645, "frequencies_at_zone_boundary_cm-1": {"q = (0, 1/2, 1/2)": [73, 82, 103, 104, 144, 149, 164, 171, 184, 188, 204, 217, 218, 239, 261, 299, 308, 355, 380, 382, 385, 388, 388, 402, 408, 423, 435, 437, 449, 450, 458, 476, 477, 495, 514, 521, 534, 544, 571, 582, 624, 640], "q = (1/2, 0, 1/2)": [75, 78, 103, 128, 137, 139, 145, 161, 171, 183, 202, 244, 253, 263, 266, 284, 288, 330, 354, 374, 385, 390, 396, 400, 403, 417, 427, 433, 458, 468, 471, 483, 496, 500, 513, 527, 533, 534, 580, 592, 624, 625], "q = (0, 0, 1)": [82, 95, 127, 134, 137, 149, 154, 179, 182, 186, 187, 239, 252, 252, 255, 262, 286, 369, 369, 380, 382, 382, 404, 405, 410, 414, 417, 426, 439, 472, 490, 492, 498, 498, 511, 525, 535, 537, 571, 585, 612, 621], "q = (1/2, 1/2, 0)": [101, 101, 104, 104, 161, 161, 168, 169, 184, 185, 204, 204, 255, 256, 268, 270, 307, 308, 363, 365, 387, 389, 404, 406, 427, 427, 434, 434, 448, 448, 484, 486, 504, 505, 521, 521, 532, 533, 588, 589, 605, 606]}, "dispersion_cm-1": {"(ζ, 0, 0)": {"ζ = 0": [0, 0, 0, 108, 110, 146, 155, 169, 172, 187, 190, 196, 203, 265, 285, 312, 324, 348, 355, 379, 380, 386, 388, 398, 409, 419, 428, 446, 447, 460, 462, 471, 483, 490, 507, 515, 546, 547, 553, 604, 620, 632], "ζ = 1/2*": [64, 92, 119, 119, 124, 145, 149, 165, 172, 185, 198, 224, 258, 264, 274, 276, 300, 324, 361, 362, 386, 393, 395, 399, 410, 421, 426, 435, 449, 460, 483, 494, 501, 504, 508, 519, 534, 536, 580, 594, 616, 620], "ζ = 1": [82, 95, 127, 134, 137, 149, 154, 179, 182, 186, 187, 239, 252, 252, 255, 262, 286, 369, 369, 380, 382, 382, 404, 405, 410, 414, 417, 426, 439, 472, 490, 492, 498, 498, 511, 525, 535, 537, 571, 585, 612, 621]}, "(0, ζ, 0)": {"ζ = 0": [0, 0, 0, 109, 110, 148, 153, 169, 172, 187, 189, 190, 203, 265, 312, 316, 324, 348, 355, 379, 380, 386, 387, 396, 398, 411, 420, 428, 446, 460, 462, 471, 485, 490, 514, 528, 546, 547, 553, 604, 608, 632], "ζ = 1/2*": [78, 96, 99, 124, 148, 151, 165, 176, 177, 190, 190, 192, 207, 267, 277, 282, 305, 360, 379, 385, 388, 389, 389, 393, 400, 432, 436, 438, 451, 455, 458, 470, 479, 504, 508, 519, 543, 544, 567, 598, 605, 632], "ζ = 1": [82, 95, 127, 134, 137, 149, 154, 179, 182, 186, 187, 239, 252, 252, 255, 262, 286, 369, 369, 380, 382, 382, 404, 405, 410, 414, 417, 426, 439, 472, 490, 492, 498, 498, 511, 525, 535, 537, 571, 585, 612, 621]}, "(0, 0, ζ)": {"ζ = 0": [0, 0, 0, 108, 110, 146, 153, 171, 172, 187, 189, 190, 206, 265, 285, 324, 333, 348, 355, 379, 380, 386, 387, 396, 402, 411, 419, 428, 446, 460, 462, 464, 490, 492, 507, 528, 546, 547, 553, 585, 632, 645], "ζ = 1/2*": [61, 65, 115, 117, 122, 147, 155, 157, 162, 182, 191, 208, 227, 259, 278, 308, 310, 362, 366, 379, 383, 383, 397, 402, 403, 412, 414, 420, 447, 465, 472, 479, 482, 502, 505, 524, 545, 548, 559, 584, 628, 634], "ζ = 1": [82, 95, 127, 134, 137, 149, 154, 179, 182, 186, 187, 239, 252, 252, 255, 262, 286, 369, 369, 380, 382, 382, 404, 405, 410, 414, 417, 426, 439, 472, 490, 492, 498, 498, 511, 525, 535, 537, 571, 585, 612, 621]}}, "density_of_states": {"bin_width_cm-1": 40, "percent_of_modes": [0, 2, 7, 7, 9, 5, 6, 5, 3, 13, 11, 7, 10, 7, 4, 5, 0]}, "mean_frequency_cm-1": 353, "mean_frequency_by_element_cm-1": {"Mn": 196, "In": 182, "Cr": 309, "O": 446}, "debye_temperature_of_the_mean_frequency_K": 678, "widest_gap_cm-1": 0, "zero_point_energy_meV_per_atom": 65.7, "vibrational_free_energy_meV_per_atom": {"50 K": 66, "100 K": 64, "200 K": 56, "298 K": 41, "600 K": -41, "1000 K": -207}, "vibrational_entropy_J_per_K_mol_atoms": {"50 K": 0.9, "100 K": 3.9, "200 K": 11.4, "298 K": 18.3, "600 K": 33.4, "1000 K": 45.6}, "isochoric_heat_capacity_J_per_K_mol_atoms": {"50 K": 2.3, "100 K": 6.9, "200 K": 15.0, "298 K": 19.2, "600 K": 23.3, "1000 K": 24.3}, "isochoric_specific_heat_at_298_K_J_per_g_K": 0.471, "mean_on_site_force_constant_N_per_m": {"Mn": 149, "In": 306, "Cr": 338, "O": 200}, "rms_displacement_along_one_axis_at_298_K_Å": {"Mn": 0.076, "In": 0.067, "Cr": 0.061, "O": 0.073}, "rms_displacement_along_one_axis_at_0_K_Å": {"Mn": 0.043, "In": 0.033, "Cr": 0.036, "O": 0.052}, "rms_displacement_by_axis_at_298_K_Å": {"Mn": {"a": 0.075, "b": 0.08, "c": 0.075}, "In": {"a": 0.072, "b": 0.062, "c": 0.067}, "Cr": {"a": 0.059, "b": 0.063, "c": 0.06}, "O": {"a": 0.073, "b": 0.074, "c": 0.072}}}, "structure": {"cell": {"a": 6.075, "b": 6.29, "c": 8.777}, "sites": [["Mn", "4e", 0, 0.25, 0.6263], ["In", "4a", 0, 0, 0], ["Cr", "4c", 0.25, 0.25, 0.25], ["O", "8h", 0, 0.0344, 0.247], ["O", "8i", 0.2393, 0.25, 0.021]], "relaxed_in": "r²SCAN+U (U = 1.7 eV on Mn and 1 eV on Cr)", "starting_structure": "a calculated one from the Alexandria database"}, "ground_state": {"method": "r²SCAN+U", "program": "dft", "energy_above_hull_meV_per_atom": 36, "magnetic_order": "antiferromagnetic"}, "notes_on_the_results": {"notes": ["The zone's boundary is listed only where a wave doubles the cell. The softest mode there has 51% of its kinetic energy on In, 19% on O, 16% on Cr and 15% on Mn, and moves the atoms mostly along a. In moves furthest.", "The spectrum has no gap wider than 6 cm⁻¹.", "The forces are those of its calculated antiferromagnetic order at 0 K."]}, "run_times": {"this_property": ["r²SCAN+U single point, 120 runs (spin-polarised): from 27 s (28 atoms, 96 k-points) to 2.5 min (56 atoms, 48 k-points) on 16 vCPUs, summing to 2.9 h.", "PBEsol+U single point (28 atoms, 30 k-points, spin-polarised): 23 s on 4 vCPUs (AMD EPYC).", "PBEsol+U single point (28 atoms, 108 k-points, spin-polarised): 16 s on 16 vCPUs (AMD EPYC).", "PBEsol+U relaxation (28 atoms, 30 k-points, spin-polarised, 4 steps): 18 s on 16 vCPUs (AMD EPYC).", "PBEsol+U single point with band energies, 3 runs (28 atoms, 108 k-points, spin-polarised): from 16 s (bands at 11 k-points) to 36 s (bands at 78 k-points) on 16 vCPUs (AMD EPYC), summing to 73 s.", "PBEsol+U DFPT permittivity and Born charges with their ground state (28 atoms, 64 k-points, further k-points of its own for the field's response, spin-polarised): 1.9 min on 16 vCPUs (AMD EPYC).", "phonopy, phonon spectrum and thermal properties from given force constants (14 atoms): 7 s on 4 vCPUs (AMD EPYC).", "phonopy, phonon density of states from given force constants (14 atoms): 4 s on 4 vCPUs (AMD EPYC).", "phonopy, phonon dispersion from given force constants (14 atoms): 1 s on 4 vCPUs (AMD EPYC).", "Together these used 48 vCPU-hours."]}}